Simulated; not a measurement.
{"step": "Ir(MeCp)(chd)* → Ir(chd)* + (MeCp)*", "covered_by": "NH*, 6 in the cell, or 3.7 a nm²", "abbreviations": {"MeCp": "methylcyclopentadienyl, C6H7", "chd": "1,3-cyclohexadiene, C6H8"}, "face": "Ir(111)", "about": "Part of a network of reactions for the thermal atomic layer deposition of Ir on itself. The slab was cut from the crystal at rev-vdW-DF2's lattice (a = 3.859 Å), and is 11.1 Å thick, with its lowest 67% of atoms held. In rev-vdW-DF2's tests of this slab with Cl, CO and an adatom, a finer k-mesh than the energies' moved an energy of adsorption by up to 0.02 eV (1.0%), a wider cell (where the site was the same) by 0.05 eV (2.3%), and more held layers by 0.06 eV (2.9%), where the percentages are of those energies' mean size.", "method": "Plane-wave PAW DFT in our DFT code. rev-vdW-DF2 made the structures and vibrations, from starts that learned potentials proposed, and r²SCAN+rVV10, optB88-vdW and RPBE are single points on those structures. optB88-vdW is close kin to rev-vdW-DF2, so their agreement shows little. RPBE has no dispersion, so it binds large fragments too weakly, to the slab and to each other. A star marks what is adsorbed. Energies are electronic, with no zero-point energy unless they say so. PET-MAD ran with D3 dispersion. The slab is Ir150, with its lowest 100 atoms held, in a cell of 1.61 nm² by 32.5 Å, with a dipole correction. Its k-mesh is 2×2 shifted for structures and 3×3 shifted for energies, which are extrapolated from a Gaussian smearing of 0.2 eV. Each energy had a search for lower electronic states. rev-vdW-DF2's also tested for a magnet, and the other methods have spin only where it found one. In a bond or a structure the slab's atoms are marked (s) and the layer's (l), and z is from the slab's highest atom under the layer alone. Atoms count as bonded within 1.22 times the sum of their covalent radii plus 0.1 Å, and hollows of different stacking aren't told apart. Wavenumbers are with the slab held still, so by the reduced mass the stretch of a bond to one of its atoms is too low, by up to about half where that atom is much the lighter. The layer is held still too, so the stretch of a heavy atom's bond to one of its light atoms can be several times too low. The layer's copies are spectators, and whatever the equation names is added to them. Every structure has that same count, which stay whole on the slab but are arranged anew, and its energy is taken against the layer alone, as its own search arranged it, which needn't be the lowest way. What is added can squeeze the spectators into the rest of a small cell, which can cost more than on a wide face at this coverage. Only a metal atom that is added, bare or in a complex, may bond to spectators, and not if one of its ligands is their like. Any other bond to one counts as another species, and so as another step. Whether such a layer would form, or last at a process's temperature, isn't tested here. Each reactant and product is at its lowest found, in a cell of its own with the whole layer. But Ir(MeCp)(chd)* was sought by landing the free molecule, so a lower form may lie behind a barrier. A path may pass through such a form, and the values still count from the given one.", "the_layer_alone_in_rev-vdW-DF2": {"copies_by_their_bonds": {"N to 3 Ir": 6}}, "search": "The learned potential PET-MAD began 32 scans, tried tops in 64 further arrangements of the spectators, and refined the lowest. DFT tried 2 of its lowest paths, and a lower one may exist. Moves between sites, of the spectators too, are taken to be faster than the step.", "known_errors": ["Against 15 barriers of small molecules on Ru, Rh, Ir and NiAl, derived from measurements (three are those of functionals that match molecular beams, one of them RPBE), the mean absolute error was 0.41 eV (46% of the mean size) in rev-vdW-DF2, 0.50 (55%) in r²SCAN+rVV10, 0.35 (39%) in optB88-vdW and 0.16 (18%) in RPBE. On average rev-vdW-DF2 put the 7 from the gas 0.56 eV (77%) too low, the 5 splittings on the surface 0.29 eV (31%) too low and the 3 recombinations 0.28 eV (22%) too high. In rev-vdW-DF2, 29 differences between them of over 0.2 eV (0.87 on average) were 58% off, and 86% had the right sign. So rev-vdW-DF2 missed our pass mark (0.2 eV and 25%, with differences under 50% off and 85% right in sign). RPBE met it. Trends between faces are barely tested. No measured case had a halogen, a precursor or a large ligand, or was on Mo or a silicide.", "In all 26 whole reactions that were checked against tabulated enthalpies (of metal halides, carbonyls and RuO₄), all four methods put the way from the gaseous precursor to the film too far uphill, by a mean 1.6 to 1.9 eV a molecule (47% to 57% of the mean size). Their spread doesn't show this error, and how it's shared among the steps is unknown.", "That check is of clean faces. Among spectators only two values were checked, water's binding among O on Ru and CO's barrier to burning among O on Rh (with 0.44 of a layer, against the measured 0.5), and the mean absolute error was 0.18 eV (20% of the mean size) in rev-vdW-DF2, 0.33 (37%) in r²SCAN+rVV10, 0.18 (21%) in optB88-vdW and 0.27 (30%) in RPBE. These are too few for a pass.", "A lower arrangement may exist. A fragment that is no step's reactant has seldom had such a start.", "Of 161 random states and tops on covered faces, a search twice as long from another seed found one lower by over 0.1 eV for 29 (18%), by 1.12 eV at most, and only a higher one for 25. It found one for 1 of the 2 that had none.", "In 14 random cases with no spin in the narrower cells, VASP's r²SCAN+rVV10 gave the saddles' heights over their two ends within 0.008 eV of this program's on average (1.0% of their mean size), and 0.04 eV at worst."], "outcome": "The top is a saddle that was converged on DFT's forces, with a negative curvature along its mode. DFT relaxations from its two sides gave the structures before and after it. Those could stop at 0.05 eV/Å, so either may be a shelf and no true minimum. It's the highest point of a path of several stages, not all of which DFT followed. The reactants are still whole on both sides of this saddle, so it only changes how they're bound. A further search went on from there towards the products, and its top lies 1.48 eV lower in rev-vdW-DF2.", "top_above_the_reactants_eV": {"covered": {"rev-vdW-DF2": 1.05, "r²SCAN+rVV10": 0.97, "optB88-vdW": 1.1, "RPBE": 1.72, "range": "0.75 eV, 62% of their mean size (0.13 eV without RPBE)"}}, "top_above_the_free_molecule_eV": {"covered": {"rev-vdW-DF2": 0.11, "r²SCAN+rVV10": -0.21, "optB88-vdW": -0.03, "RPBE": 2.09, "range": "2.30 eV, 377% of their mean size (0.32 eV without RPBE)", "signs": "differ"}}, "rates": {"about": "By transition-state theory, at kT/h over the highest in free energy of the top and the two sides, with no tunnelling, diffusion or count of equivalent paths. Where two fragments meet, a constant is per site, and is to be multiplied by both coverages. The adsorbate's atoms vibrate harmonically on a rigid slab, with imaginary modes and those under 50 cm⁻¹ raised to that, which understates the entropy of what is loosely bound. They leave out the layer's own vibrations and the entropy of its arrangements. The products apart have no energy here, so no rise to them is counted.", "°C": [200, 300, 400], "forward": {"rev-vdW-DF2_zero_point_change_to_the_top_eV": -0.11, "rev-vdW-DF2_prefactor_over_the_top_at_300_°C_per_s": "3.6e+12", "log10_rate_constant_per_s": {"rev-vdW-DF2": [2.5, 4.3, 5.6], "r²SCAN+rVV10": [3.4, 5.1, 6.2], "optB88-vdW": [1.9, 3.8, 5.2], "RPBE": [-4.7, -1.6, 0.5], "range": [8.1, 6.7, 5.7], "range_without_RPBE": [1.5, 1.3, 1.0]}}, "from_the_gas": {"about": "Of an ideal gas that is trapped at every collision, and then either leaves or takes this step, on 15 sites a nm². It assumes a free way to where the path begins, which may be a ready hole in the layer, so the real chance may be orders of magnitude lower.", "collisions_per_site_and_s_at_10_Pa": [4300.0, 3900.0, 3600.0], "log10_chance_per_collision_if_the_way_in_is_free": {"rev-vdW-DF2": [-5.9, -5.7, -5.5], "r²SCAN+rVV10": [-2.5, -2.8, -3.1], "optB88-vdW": [-4.4, -4.4, -4.4], "RPBE": [-26.9, -23.0, -20.3], "range": [24.4, 20.2, 17.2], "range_without_RPBE": [3.4, 2.9, 2.4]}}}, "in_rev-vdW-DF2": {"apart": {"Ir(MeCp)(chd)*": "no bond to the slab"}, "along_the_path": {"before": {"eV_against_the_top_on_the_structures_mesh": -0.72, "parting_Ir1–C7_Å": 2.19, "bonded": "no bond to the slab"}, "top": {"eV_against_the_top_on_the_structures_mesh": 0.0, "parting_Ir1–C7_Å": 2.16, "bonded": "C to 1 Ir"}, "after": {"eV_against_the_top_on_the_structures_mesh": -1.76, "parting_Ir1–C7_Å": 2.22, "bonded": "Ir to 3 Ir; C to 1 Ir (×2)"}}, "at_the_top": {"bonds_to_the_slab_Å": {"C13–Ir(s)": [2.32]}, "own_bonds_Å": {"Ir1–C6": 2.31, "C2–C6": 1.49, "Ir1–C7": 2.16, "C6–C7": 1.44, "Ir1–C9": 2.19, "C7–C9": 1.44, "Ir1–C11": 2.4, "C9–C11": 1.42, "C6–C13": 1.47, "C11–C13": 1.45, "C13–H14": 1.14, "Ir1–C15": 2.17, "Ir1–C17": 2.15, "C15–C17": 1.43, "Ir1–C19": 2.13, "C17–C19": 1.44, "C19–C21": 1.52, "C21–C24": 1.54, "Ir1–C27": 2.15, "C15–C27": 1.43, "C24–C27": 1.52}, "bader_charge_e": 0.18, "bader_charges_e": {"Ir1": 0.5, "C2": 0.02, "C6": -0.08, "C7": -0.11, "C9": -0.1, "C11": -0.1, "C13": -0.17, "C15": -0.11, "C17": -0.11, "C19": -0.06, "C21": 0.06, "C24": 0.06, "C27": -0.07}, "work_function_eV": {"the_layer_alone": 4.24, "with_it": 3.42}, "wavenumbers_cm-1": "209i 27 31 54 61 64 102 107 117 142 153 184 194 253 258 333 343 377 401 415 442 523 572 579 599 616 658 787 789 806 825 828 830 840 861 865 882 892 921 933 955 996 1000 1002 1010 1011 1038 1051 1097 1117 1139 1162 1200 1223 1241 1262 1286 1307 1343 1353 1372 1379 1400 1407 1410 1419 1433 1435 1450 2332 2902 2909 2921 2945 2955 2962 2966 2994 3008 3011 3021 3089 3112 3128", "to_the_nearest_spectators_Å": ["H28–H(l) 2.30", "H3–H(l) 2.36", "H12–N(l) 3.03"], "structure_Å": "Ir1 0.00 0.00 3.37; C2 3.41 -0.48 3.41; H3 4.16 -1.26 3.69; H4 3.71 -0.08 2.43; H5 3.48 0.31 4.17; C6 2.04 -1.08 3.39; C7 1.27 -1.25 4.58; H8 1.57 -0.92 5.58; C9 0.09 -2.01 4.25; H10 -0.70 -2.30 4.94; C11 0.17 -2.34 2.87; H12 -0.57 -2.93 2.33; C13 1.44 -1.90 2.32; H14 2.10 -2.67 1.79; C15 -0.65 2.05 3.08; H16 -0.49 2.59 2.14; C17 -1.79 1.20 3.28; H18 -2.55 1.06 2.51; C19 -1.73 0.47 4.52; H20 -2.46 -0.34 4.63; C21 -1.33 1.16 5.81; H22 -2.18 1.76 6.18; H23 -1.12 0.40 6.57; C24 -0.08 2.05 5.57; H25 -0.29 3.10 5.84; H26 0.75 1.72 6.21; C27 0.34 1.98 4.11; H28 1.30 2.46 3.89; Ir(s) 1.54 -1.67 0.01; H(l) 2.89 2.24 2.24; H(l) 5.67 -2.39 2.27; N(l) 0.18 -5.64 1.19"}}, "notes": ["Ir(MeCp)(chd)* is bound differently on the clean face (C to 1 Ir), so the two faces' values are of unlike states.", "The clean face's top is no saddle.", "The two faces' tops are bound in unlike ways, so their difference includes a change of path.", "In RPBE the reactant lies above the free molecule at this structure, so barriers and rates from that state mean little there."], "doubts": ["The barrier to getting through the layer from the gas has no estimate here, and may be what limits this step."], "run_times": ["a search for a fragment's layers with the learned potential PET-MAD (200 atoms): 5,851 s on 16 vCPUs (AMD EPYC).", "anneals by molecular dynamics, and relaxations with a learned potential, and not DFT (162 atoms): 202 s on one shared H100.", "relaxations with a learned potential, and not DFT (162 atoms): 1 s on one shared H100.", "rev-vdW-DF2 relaxation of a slab in our DFT code, 5 runs (162 atoms): 198 to 295 s each on 16 vCPUs (AMD EPYC).", "a run of our DFT code that needed more memory, 3 runs (162 to 190 atoms): 325 to 1,332 s each on 16 vCPUs (AMD EPYC, Intel Xeon).", "rev-vdW-DF2 single point on a slab in our DFT code, with a search for lower electronic states, 3 runs (162 to 190 atoms): 862 to 1,153 s each on 32 vCPUs (AMD EPYC).", "a search for a fragment's poses with the learned potential PET-MAD (178 atoms): 1,003 s on 16 vCPUs (AMD EPYC).", "a search for a step's saddles with the learned potential PET-MAD, 3 runs (178 to 190 atoms): 3,886 to 5,248 s each on 16 vCPUs (AMD EPYC, Intel Xeon).", "a search for a fragment's poses among spectators with the learned potential PET-MAD (190 atoms): 572 s on 16 vCPUs (AMD EPYC).", "rev-vdW-DF2 search for a saddle and its ends in our DFT code, with the learned potential PET-MAD choosing the steps, 2 runs (190 atoms): 4,142 to 7,152 s each on 16 vCPUs (AMD EPYC, Intel Xeon).", "r²SCAN+rVV10 single point on a slab in our DFT code, with a search for lower electronic states, 2 runs (162 to 190 atoms): 1,064 to 1,170 s each on 16 vCPUs (AMD EPYC).", "optB88-vdW single point on a slab in our DFT code, with a search for lower electronic states, 2 runs (162 to 190 atoms): 295 to 367 s each on 16 vCPUs (AMD EPYC, Intel Xeon).", "RPBE single point on a slab in our DFT code, with a search for lower electronic states, 2 runs (162 to 190 atoms): 247 to 373 s each on 16 vCPUs (AMD EPYC, Intel Xeon).", "rev-vdW-DF2 single point on a slab in our DFT code, with a search for lower electronic states (162 atoms): 137 s on 16 vCPUs (AMD EPYC).", "rev-vdW-DF2 force constants of an adsorbate by finite differences in our DFT code, 5 runs (190 atoms): 1,733 to 10,071 s each on 16 vCPUs (AMD EPYC, Intel Xeon)."]}